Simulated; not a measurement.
{"formula": "BaLa5Zn4", "space_group": "P4/mmm", "property": "relaxed structure and formation energy", "method": {"name": "r²SCAN", "program": "dft", "known_error": "On alloys and other crystals with few anions or none in our tests, it missed measured formation enthalpies by 0.05 eV per atom and volumes by 1.5% on average. Its competing phases and elements may have used any of our builds. Put on one zero, their energies agreed within 0.13 meV per atom in nine of ten, but about one magnetic run in fifty ended in another state."}, "notes": ["A learned potential took the relaxation's first steps, and DFT finished it. No distortion of lower symmetry was looked for, except any that an order of spins or orbitals brings, so the crystal may be unstable against one.", "The hull is built from a list of measured and predicted phases of these elements, in the same method. Most of those were relaxed by a learned potential and then loosely by DFT, which in a few left the potential's cell as it was.", "The states at the Fermi level are averaged over about 0.1 eV.", "A label such as La1 counts that element's sites, in the structure's order.", "The formation energy is relative to bcc Ba, double hcp La and hcp Zn.", "Our list of phases has no other structure of this formula, so none was compared."], "caution": "Some of these results are doubtful; see the notes after them.", "structure": {"cell": {"a": 3.81, "c": 21.323}, "sites": [["Ba", "1a", 0, 0, 0], ["La", "1d", 0.5, 0.5, 0.5], ["La", "2h", 0.5, 0.5, 0.1619], ["La", "2h", 0.5, 0.5, 0.3264], ["Zn", "2g", 0, 0, 0.2403], ["Zn", "2g", 0, 0, 0.4128]], "relaxed_in": "r²SCAN", "before_relaxation": {"source": "a calculated one from the Alexandria database", "space_group": "P4/mmm", "cell": {"a": 3.82, "c": 20.983}, "sites": [["Ba", "1a", 0, 0, 0], ["La", "1d", 0.5, 0.5, 0.5], ["La", "2h", 0.5, 0.5, 0.1543], ["La", "2h", 0.5, 0.5, 0.3234], ["Zn", "2g", 0, 0, 0.2369], ["Zn", "2g", 0, 0, 0.4116]]}}, "values": {"formation_energy_eV_per_atom": -0.231, "energy_above_hull_meV_per_atom": 39, "cohesive_energy_eV_per_atom": 2.99, "band_gap_eV": 0.0, "states_at_fermi_level_per_eV_per_atom": 0.95, "unenhanced_sommerfeld_coefficient_mJ_per_K2_per_mol_of_atoms": 2.24, "density_g_per_cm3": 5.87, "volume_Å3_per_atom": 30.95, "magnetic_order": "ferromagnetic", "kind_of_order_is_decided_in_this_method": false, "net_moment_μB_per_formula_unit": 2.06, "dimensions_of_bonding": 3, "is_polar": false, "nearest_neighbours_Å": {"La–Zn": 3.17, "Ba–Ba": 3.81}, "neighbours": {"Ba": "4 Ba at 3.81 Å and 8 La at 4.38 Å [distorted cuboctahedron]", "La1": "8 Zn at 3.27 Å and 6 La (2 at 3.70 and 4 at 3.81 Å)", "La2": "4 Zn at 3.17 Å, 5 La (1 at 3.51 and 4 at 3.81 Å) and 4 Ba at 4.38 Å", "La3": "8 Zn at 3.26 Å and 6 La (1 at 3.51, 1 at 3.70 and 4 at 3.81 Å)", "Zn1": "8 La (4 at 3.17 and 4 at 3.26 Å)", "Zn2": "8 La (4 at 3.26 and 4 at 3.27 Å)"}, "shortest_distances_of_other_pairs_Å": {"Zn–Zn": 3.68}, "lowest_mixture_of_other_formulas": [{"formula": "LaZn", "space_group": "Pm-3m", "share_of_atoms": 0.6, "formation_energy_eV_per_atom": -0.329, "structure_is_from": "the Materials Project"}, {"formula": "La2Zn", "space_group": "I4/mmm", "share_of_atoms": 0.3, "formation_energy_eV_per_atom": -0.242, "structure_is_by_analogy": true}, {"formula": "Ba", "share_of_atoms": 0.1}], "energy_above_that_mixture_meV_per_atom": 39}, "notes_on_the_results": {"notes": ["The magnetic order is undecided, since the lowest states are too close to rank with confidence. DFT often gives a metal weak moments that the real one lacks, so this one's may not be real."]}, "run_times": {"relaxation_and_ground_state": ["The learned potential PET-MAD, first guess at the structure, which DFT may not use (10 atoms): 9 s on 4 vCPUs (AMD EPYC).", "r²SCAN single point, 7 runs (10 atoms): from 14 s (144 k-points, light settings) to 59 s (196 k-points, spin-polarised, light settings) on 4 vCPUs (AMD EPYC), summing to 4.5 min.", "r²SCAN single point, 8 runs (spin-polarised): from 13 s (20 atoms, 72 k-points, light settings) to 2.1 min (40 atoms, 64 k-points, light settings) on 16 vCPUs (AMD EPYC), summing to 6.2 min.", "r²SCAN relaxation (10 atoms, 128 k-points, spin-polarised, 8 steps): 60 s on 16 vCPUs (AMD EPYC).", "r²SCAN single point with band energies (10 atoms, 324 k-points, bands at 96 k-points, spin-polarised): 45 s on 16 vCPUs (AMD EPYC).", "Together these used 2.4 vCPU-hours."]}}